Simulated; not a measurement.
{"formula": "TiS2", "space_group": "P6_3mc", "property": "Seebeck coefficient against doping and temperature", "of": {"carriers": "electrons"}, "method": {"name": "Boltzmann equation at a constant relaxation time, on HSE06's bands with spin–orbit coupling, as our own script fitted them to its levels and r²SCAN's", "program": "The DFT code and BoltzTraP2 26.3.1", "known_error": "In our tests on 16 doped crystals with gaps under 1 eV in r²SCAN, it missed 66 measured coefficients by 20 μV/K in the median, and nine in ten by under 70. Our checks add no k-points between the lines that a note describes, so a value can occasionally be off by several times what they show, above all where many bands cross near an edge, as in a supercell."}, "notes": ["Each mass is that of one parabolic band with as many electrons and the same conductivity or Seebeck coefficient. Those are of the electrons alone, and count the undoped crystal's own among them.", "While one sign of carrier conducts, the coefficient depends on how the relaxation time changes with energy, and not on its length. The second set of values has scattering in proportion to the density of states, which in doped crystals missed measurements by more, nearly always falling short, and sometimes had the wrong sign.", "Doping only moves the Fermi level in the static crystal's bands, which is crude at 10²¹ per cm³. Phonon drag and polarons are left out, and whether the crystal can be so doped or so heated isn't calculated."], "caution": "Some of these results are doubtful; see the notes after them.", "values": {"net_doping_per_cm3": [1e+18, 1e+19, 1e+20, 1e+21], "seebeck_coefficient_microvolt_per_K": {"300 K": [-690, -492, -294, -105], "600 K": [-601, -552, -356, -160], "900 K": [72, -342, -388, -195]}, "seebeck_coefficient_with_scattering_by_density_of_states_microvolt_per_K": {"300 K": [-669, -471, -276, -97], "600 K": [157, -515, -342, -148], "900 K": [360, 209, -341, -178]}, "seebeck_coefficient_by_axis_microvolt_per_K": {"a": {"300 K": [-691, -492, -295, -105], "600 K": [-604, -553, -356, -160], "900 K": [62, -348, -388, -195]}, "c": {"300 K": [null, null, null, null], "600 K": [null, null, null, null], "900 K": [null, null, null, null]}}, "conductivity_over_relaxation_time_1e18_per_ohm_m_s": {"300 K": [0.037, 0.37, 3.7, 37], "600 K": [0.041, 0.36, 3.6, 35], "900 K": [0.4, 0.48, 3.4, 33]}, "conductivity_over_relaxation_time_by_axis_1e18_per_ohm_m_s": {"a": {"300 K": [0.055, 0.55, 5.5, 54], "600 K": [0.062, 0.53, 5.3, 52], "900 K": [0.58, 0.71, 5.1, 49]}, "c": {"300 K": [null, null, null, null], "600 K": [null, null, null, null], "900 K": [null, null, null, null]}}, "undoped_seebeck_coefficient_microvolt_per_K": {"600 K": 207, "900 K": 129}, "undoped_seebeck_coefficient_with_scattering_by_density_of_states_microvolt_per_K": {"600 K": 541, "900 K": 362}, "undoped_seebeck_coefficient_by_axis_microvolt_per_K": {"a": {"600 K": 201, "900 K": 120}, "c": {"600 K": 529, "900 K": null}}, "undoped_conductivity_over_relaxation_time_1e18_per_ohm_m_s": {"600 K": 0.026, "900 K": 0.41}, "undoped_conductivity_over_relaxation_time_by_axis_1e18_per_ohm_m_s": {"a": {"600 K": 0.039, "900 K": 0.61}, "c": {"600 K": 0.0015, "900 K": null}}, "undoped_carriers_of_each_sign_per_cm3": {"600 K": 2.2e+17, "900 K": 3.9e+18}, "fermi_level_above_the_conduction_band_bottom_eV": {"300 K": [-0.15, -0.09, -0.02, 0.07], "600 K": [-0.34, -0.22, -0.1, 0.05], "900 K": [-0.43, -0.36, -0.19, 0.02]}, "conductivity_mass_in_electron_masses": {"300 K": [0.76, 0.76, 0.76, 0.77], "600 K": [0.79, 0.79, 0.79, 0.81], "900 K": [0.83, 0.83, 0.83, 0.86]}, "seebeck_mass_in_electron_masses": {"300 K": [4.6, 4.6, 4.5, 3.8], "600 K": [3.7, 3.7, 3.7, 3.4], "900 K": [3.3, 3.3, 3.3, 3.1]}, "highest_power_factor_over_relaxation_time_1e10_W_per_m_K2_s": {"300 K": 47, "600 K": 89, "900 K": 130}, "doping_at_that_power_factor_per_cm3": {"300 K": 5e+20, "600 K": 9e+20, "900 K": 1e+21}, "seebeck_coefficient_at_that_power_factor_microvolt_per_K": {"300 K": -165, "600 K": -173, "900 K": -195}, "gap_of_these_bands_eV": 0.68}, "structure": {"cell": {"a": 3.411, "c": 11.697}, "sites": [["Ti", "2b", "1/3", "2/3", 0], ["S", "2a", 0, 0, 0.1205], ["S", "2b", "1/3", "2/3", 0.3801]], "relaxed_in": "r²SCAN+rVV10", "starting_structure": "a calculated one from the Open Quantum Materials Database"}, "ground_state": {"method": "r²SCAN+rVV10", "program": "dft", "energy_above_hull_meV_per_atom": 6, "magnetic_order": "none"}, "notes_on_the_results": {"notes": ["The bands are r²SCAN's, corrected by a fit to HSE06's own levels at 60 k-points. Near the edges the fit misses a point that is left out of it by about 4 meV, on average.", "The bands have a gap of 0.68 eV, against a gap of 0.20 eV in r²SCAN with spin–orbit coupling.", "Within 0.3 eV of their bottom, the conduction bands have minima at M (3 valleys) and at L (3 valleys, 0.02 eV higher). Valleys with a barrier of under 15 meV between them count as one. Where two bands cross, the interpolation can make the crossing look like a valley.", "The sums count the calculated bands' states within 1.2 eV of the band edges, with BoltzTraP2's limit on the Fermi function's argument (fd._FD_XMAX) set to 60. For the second set, our script finds the mean squared velocity at each energy in bins of 0.005 meV, on up to eight randomly shifted k-meshes.", "BoltzTraP2 interpolated the bands from 213 k-points that symmetry leaves distinct, and misses further points near the edges by about 3 meV. The crystal's lattice planes lie up to 11.7 Å apart, so each k-point near a band edge was put on a line of 16 across the zone, at right angles to those planes. As a check, the sums were repeated with lines of half as many, and with a Fourier series that is smoother from one line to the next, each time with other random shifts. That changes the given tables of Seebeck coefficients and conductivities by 5% or less, with a coefficient's size taken as at least 86 μV/K and at most 500. Any that it changes by over 5%, or doesn't give, is null, as is an axis's coefficient wherever its conductivity is. So is any mass or power factor that rests on one, or itself changes by over 10%, or whose best doping isn't settled. The values along an axis are null wherever it conducts under 2% as well as the best, since the fit's errors of a few meV can exceed the bands' own dispersion along it.", "The undoped crystal's own electrons and holes change the coefficient by 10 μV/K or more up to 10¹⁸ per cm³ at 600 K and up to 10¹⁹ at 900 K, and the second set's often at heavier doping and lower temperature too. Those values, of which some even have their sign reversed, hang on the gap, and on giving electrons and holes the same relaxation time.", "The undoped values hang on the gap, and the coefficient above all on the assumption that electrons and holes have the same relaxation time. At 300 K so few carriers cross the gap that they aren't given.", "The values without an axis are for grains of all orientations side by side. It can conduct under 5% as well along c as it does at best, so the coefficient there is of little use, and a few carriers of the other sign can set it.", "The highest power factor is sought among the dopings of 10¹⁷ to 10²¹ per cm³ that give the coefficient the carriers' own sign, and leave the Fermi level within 0.5 eV of the gap. At 900 K it is still rising at one of those limits.", "The remaining notes are on the crystal's structure and ground state.", "The crystal lies 6 meV per atom above another structure of this formula, one from the Materials Project in space group P-3m1.", "In r²SCAN+rVV10, a gap as narrow as this crystal's is often half the real one, or less."]}, "run_times": {"this_property": ["r²SCAN single point, 2 runs (6 atoms): 6 s (98 k-points) and 10 s (484 k-points) on 4 vCPUs (AMD EPYC).", "r²SCAN single point with band energies, 2 runs (6 atoms, 243 k-points): 7 s (bands at 16 k-points) and 13 s (bands at 109 k-points) on 4 vCPUs (AMD EPYC).", "r²SCAN+SOC single point with band energies, 2 runs (6 atoms, 243 k-points): 7 s (bands at 48 k-points) and 18 s (bands at 93 k-points) on 16 vCPUs.", "r²SCAN+SOC single point with band energies, 3 runs (6 atoms, 243 k-points): from 13 s (bands at 15 k-points) to 31 s (bands at 14 k-points) on 4 vCPUs (Intel Xeon), summing to 59 s.", "Gaussian-process model of a hybrid's correction to the bands, 3 runs: 1 to 2 s each on 4 vCPUs (AMD EPYC), summing to 4 s.", "HSE06+SOC single point with band energies, 2 runs (6 atoms, 72 k-points, light settings): 2.2 min (bands at 26 k-points) and 2.2 min (bands at 20 k-points) on 16 vCPUs (Intel Xeon).", "r²SCAN+SOC single point with band energies (6 atoms, 243 k-points, bands at 97 k-points): 27 s on 16 vCPUs (Intel Xeon).", "BoltzTraP2, band interpolation and Boltzmann transport, 3 runs (6 atoms, 20 bands): from 26 s (213 irreducible k-points) to 27 s (145 irreducible k-points) on 4 vCPUs (AMD EPYC), summing to 79 s.", "BoltzTraP2, band interpolation and search for valleys (6 atoms, 20 bands, 122 irreducible k-points): 5 s on 4 vCPUs (AMD EPYC).", "Together these used 96 vCPU-minutes."]}}